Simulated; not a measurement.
{"material": "amorphous Nb₆₃Zr₂₂Ti₁₀Si₅ oxide", "family": "optical oxide films and glasses", "design": {"base": "Nb", "second": "Zr", "second_percent": 22, "third": "Ti", "third_percent": 10, "fourth": "Si", "fourth_percent": 5}, "nominal_atomic_percent": {"Nb": 19.0, "O": 69.83, "Si": 1.51, "Ti": 3.02, "Zr": 6.64}, "method": "One cell of this glass, which learned potentials quenched from the melt and DFT then relaxed. One cell's values scatter about the glass's. Springs kept the hot anions from pairing. So fast a quench leaves more disorder than a real glass has, and the composition may really crystallise or unmix. VASP then calculated the cells in r²SCAN+rVV10 at one k-point, without spin. A cell counts as relaxed if no force is over 0.15 eV/Å. A learned potential proposes how the ions follow a strain or a field, and directions in which it slides are pinned. That can leave one cell's modulus a fifth too high. The moduli are Voigt's averages, an upper bound. Neighbours are counted within 1.32 times the cation's usual distance to its three nearest anions, and their means are over the cations. The mean bond length averages each kind of bond's median. The formation energy is from the elements' crystals and molecules, whose runs had their own cutoff and k-meshes, with no correction. The electrons' responses are plain r²SCAN's. The spectrum is of independent electrons on a finer mesh, with the empty bands raised by HSE06's shift. Tauc's line is fitted where α is 30,000 to 200,000 per cm, and no gap is given where it ends well below the cells' lowest transitions. The index is at 633 nm, from ε∞ in a finite field, with that spectrum's dispersion.", "check_against_measurements": {"summary": "Against measurements on dense films and bulk glasses of oxides and oxynitrides, this method's mean error, and its root-mean-square error in a change, were: density 1% low and 5% (45 cases); Young's modulus 18% low and 21% (29 cases); index 1% high and 3% (34 cases); dielectric constant κ 3% low and 37% (76 cases); Tauc gap 13% low and 23% (31 cases, and 1 with no value). Over amorphous materials of all sorts, they were 1% high and 2% for 50 bond lengths, and 1% high and 13% for 53 coordination numbers. No formation energy or thermal conductivity was compared.", "properties": {"density": {"bar": "met", "least_change_taken_as_resolved": "12%"}, "Young's modulus": {"bar": "missed, with an error in a change of 21% (23% among films), against a bar of 11% and 64% for predicting no change", "least_change_taken_as_resolved": "26%"}, "refractive index": {"bar": "missed, with an error in a change of 4.1% among films, against a bar of 3.5% and 19% for predicting no change", "least_change_taken_as_resolved": "7%"}, "dielectric constant κ": {"bar": "missed, with an error in a change of 37% (45% among films), against a bar of 15% and 90% for predicting no change", "least_change_taken_as_resolved": "57%"}, "Tauc gap": {"bar": "missed, with an error in a change of 23%, against a bar of 9% and 39% for predicting no change", "least_change_taken_as_resolved": "26%"}, "mean bond length": {"bar": "missed, with an error in a change of 2.7% among films, against a bar of 2% and 22% for predicting no change", "least_change_taken_as_resolved": "4%"}, "mean coordination number": {"bar": "missed, with an error in a change of 13% (15% among films), against a bar of 10% and 69% for predicting no change", "least_change_taken_as_resolved": "17%"}}}, "atoms_in_the_cell": {"Nb": 20, "O": 72, "Si": 1, "Ti": 3, "Zr": 7}, "density_g_per_cm3": 3.921, "youngs_modulus_gpa": 59.083, "mean_coordination": 5.355, "mean_bond_length_angstrom": 1.96, "formation_energy_ev_per_atom": -3.024, "static_dielectric_constant": 16.373, "refractive_index": 2.015, "tauc_gap_ev": 4.373, "bulk_modulus_gpa": 42.772, "shear_modulus_gpa": 23.265, "electronic_dielectric_constant": 3.875, "hse06_gap_between_levels_at_gamma_ev": 4.476, "failures": [], "structure_from_the_learned_potential": {"cubic_cell_side_angstrom": 11.748, "positions_angstrom": {"Nb": [[7.725, 3.89, 7.37], [8.766, 4.174, 2.619], [4.264, 4.911, 8.322], [7.101, 6.608, 9.348], [0.887, 7.939, 3.103], [2.738, 0.458, 0.964], [3.628, 10.008, 10.637], [0.139, 2.479, 1.768], [4.4, 8.662, 3.297], [9.573, 1.142, 3.344], [10.157, 6.335, 5.156], [6.218, 1.644, 4.521], [6.719, 6.923, 5.739], [5.975, 1.594, 11.692], [11.558, 5.919, 0.8], [5.995, 7.943, 0.659], [11.694, 3.035, 9.219], [5.365, 4.894, 2.941], [3.426, 5.314, 11.579], [3.251, 6.544, 5.687]], "O": [[4.348, 6.853, 11.714], [4.797, 7.675, 5.002], [0.064, 7.804, 1.446], [4.915, 5.879, 6.807], [5.972, 0.498, 3.109], [3.394, 5.177, 4.351], [4.022, 3.855, 10.414], [6.236, 5.61, 4.495], [2.437, 8.768, 10.051], [4.505, 10.25, 8.927], [11.384, 3.168, 3.607], [11.656, 2.176, 7.593], [11.589, 5.018, 5.28], [8.624, 7.601, 9.119], [1.819, 3.081, 2.413], [10.17, 2.581, 10.276], [9.679, 2.631, 1.823], [0.993, 9.822, 3.5], [3.155, 0.203, 10.644], [11.167, 0.755, 2.448], [5.492, 7.092, 2.331], [9.858, 5.418, 1.744], [5.359, 3.188, 3.484], [9.465, 3.742, 6.791], [7.503, 8.91, 1.182], [5.439, 1.41, 9.99], [4.552, 1.523, 5.369], [7.999, 2.416, 3.608], [1.635, 5.758, 0.035], [6.938, 6.74, 11.217], [3.295, 8.256, 7.236], [10.719, 6.427, 11.029], [3.228, 6.016, 9.534], [5.738, 7.678, 8.761], [1.807, 7.373, 4.944], [4.054, 4.716, 1.527], [1.136, 1.258, 0.54], [5.111, 9.587, 1.837], [1.797, 11.741, 5.314], [2.789, 0.847, 8.003], [0.17, 7.695, 8.695], [1.579, 2.678, 9.952], [6.096, 4.797, 8.87], [6.68, 8.77, 6.657], [7.514, 5.902, 7.144], [6.757, 3.113, 6.102], [10.156, 6.679, 6.917], [2.414, 5.754, 7.198], [5.237, 9.238, 11.18], [8.671, 11.316, 3.001], [7.191, 0.314, 5.551], [4.938, 10.522, 6.366], [10.16, 1.306, 5.099], [7.318, 2.936, 11.595], [7.05, 4.706, 2.035], [2.826, 7.933, 2.621], [11.015, 7.654, 4.193], [3.484, 10.062, 4.137], [1.501, 2.972, 5.549], [3.758, 3.224, 7.77], [7.795, 2.551, 8.759], [11.636, 3.928, 0.604], [9.105, 4.853, 4.304], [2.831, 10.353, 0.689], [6.38, 9.625, 3.983], [6.781, 0.046, 0.469], [0.845, 5.864, 2.755], [4.289, 1.639, 0.851], [2.446, 0.251, 2.811], [8.661, 4.979, 9.454], [8.315, 7.269, 4.938], [11.57, 4.812, 8.847]], "Si": [[2.103, 10.914, 3.985]], "Ti": [[6.518, 10.361, 5.619], [8.5, 3.306, 10.206], [4.89, 9.132, 7.609]], "Zr": [[1.462, 4.347, 3.908], [10.368, 6.533, 8.982], [2.053, 7.388, 8.602], [11.105, 2.971, 5.761], [3.432, 1.924, 9.495], [6.966, 10.615, 2.186], [2.756, 1.505, 6.191]]}}, "structure_relaxed_by_dft": {"cubic_cell_side_angstrom": 11.739, "positions_angstrom": {"Nb": [[7.732, 3.888, 7.361], [8.731, 4.174, 2.62], [4.259, 4.896, 8.315], [7.079, 6.585, 9.333], [0.873, 7.944, 3.083], [2.728, 0.467, 0.956], [3.627, 9.979, 10.652], [0.135, 2.497, 1.756], [4.398, 8.653, 3.291], [9.567, 1.146, 3.331], [10.151, 6.317, 5.14], [6.219, 1.64, 4.523], [6.72, 6.921, 5.742], [5.976, 1.604, 11.707], [11.534, 5.918, 0.807], [5.996, 7.923, 0.654], [11.705, 3.051, 9.225], [5.305, 4.899, 2.967], [3.413, 5.315, 11.558], [3.257, 6.557, 5.698]], "O": [[4.329, 6.861, 11.712], [4.794, 7.694, 5.011], [0.056, 7.821, 1.423], [4.915, 5.852, 6.798], [5.958, 0.486, 3.114], [3.442, 5.2, 4.316], [4.037, 3.849, 10.403], [6.233, 5.621, 4.502], [2.452, 8.725, 10.052], [4.486, 10.252, 8.922], [11.401, 3.18, 3.589], [11.708, 2.218, 7.584], [11.598, 5.024, 5.258], [8.594, 7.591, 9.096], [1.832, 3.104, 2.382], [10.167, 2.578, 10.253], [9.672, 2.638, 1.827], [0.991, 9.81, 3.534], [3.155, 0.189, 10.65], [11.163, 0.768, 2.426], [5.472, 7.085, 2.338], [9.852, 5.415, 1.763], [5.353, 3.193, 3.499], [9.482, 3.752, 6.802], [7.504, 8.878, 1.195], [5.448, 1.397, 10.005], [4.549, 1.51, 5.372], [7.981, 2.407, 3.584], [1.624, 5.759, 0.024], [6.921, 6.705, 11.206], [3.283, 8.228, 7.222], [10.697, 6.413, 11.018], [3.23, 6.007, 9.529], [5.705, 7.652, 8.741], [1.799, 7.318, 4.931], [4.048, 4.719, 1.52], [1.134, 1.273, 0.526], [5.105, 9.581, 1.829], [1.803, 0.018, 5.318], [2.78, 0.825, 8.017], [0.148, 7.71, 8.708], [1.596, 2.68, 9.963], [6.091, 4.782, 8.874], [6.678, 8.767, 6.67], [7.516, 5.888, 7.144], [6.773, 3.105, 6.08], [10.149, 6.648, 6.906], [2.417, 5.736, 7.195], [5.262, 9.229, 11.166], [8.67, 11.304, 3.001], [7.175, 0.305, 5.559], [4.915, 10.498, 6.348], [10.164, 1.329, 5.082], [7.325, 2.946, 11.599], [7.016, 4.709, 2.057], [2.806, 7.936, 2.62], [11.011, 7.641, 4.181], [3.489, 10.068, 4.119], [1.526, 2.993, 5.514], [3.737, 3.213, 7.756], [7.788, 2.559, 8.758], [11.617, 3.926, 0.564], [9.091, 4.828, 4.318], [2.848, 10.332, 0.694], [6.373, 9.592, 3.981], [6.793, 0.054, 0.484], [0.838, 5.867, 2.725], [4.281, 1.639, 0.862], [2.404, 0.25, 2.793], [8.647, 4.971, 9.44], [8.31, 7.278, 4.945], [11.597, 4.832, 8.849]], "Si": [[2.1, 10.917, 3.992]], "Ti": [[6.509, 10.337, 5.619], [8.501, 3.307, 10.208], [4.868, 9.128, 7.618]], "Zr": [[1.492, 4.361, 3.887], [10.348, 6.531, 8.969], [2.029, 7.368, 8.6], [11.12, 2.983, 5.751], [3.435, 1.906, 9.495], [6.966, 10.597, 2.181], [2.761, 1.525, 6.213]]}}, "run_times": ["melt and quench on the learned potential PET-MAD-S 1.6 (with VASP's single points, to correct its pressure), 6 runs (96 to 103 atoms): 6,403 to 7,042 s each on 4 vCPUs (AMD EPYC).", "r²SCAN+rVV10 relaxation in VASP, 6 runs (96 to 103 atoms): 510 to 2,155 s each on 16 vCPUs (AMD EPYC, Intel Xeon).", "r²SCAN response to a field in VASP, 4 runs (96 to 103 atoms): 2,323 to 3,215 s each on 16 vCPUs (AMD EPYC, Intel Xeon).", "r²SCAN response to a field in VASP (again, by damped steps, as the Born charges had missed their sum rule), 2 runs (96 to 103 atoms): 2,869 to 7,979 s each on 16 vCPUs (AMD EPYC).", "r²SCAN+rVV10 force constants in VASP, 4 runs (96 to 103 atoms): 897 to 1,367 s each on 16 vCPUs (AMD EPYC, Intel Xeon).", "r²SCAN+rVV10 elastic constants in VASP, 6 runs (96 to 103 atoms): 717 to 1,650 s each on 16 vCPUs (AMD EPYC, Intel Xeon).", "HSE06 levels in VASP, 4 runs (96 to 103 atoms): 213 to 364 s each on 16 vCPUs (AMD EPYC, Intel Xeon).", "r²SCAN optical spectrum in VASP, 4 runs (96 to 103 atoms): 531 to 1,210 s each on 16 vCPUs (AMD EPYC, Intel Xeon)."]}